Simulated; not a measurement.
{"material": "amorphous SiO₂/largely crystalline HfO₂ with an oxide layer of 75% Sn and 25% Sr", "family": "dipole layers between amorphous silica and largely crystalline hafnia", "design": {"dopant": "Sr", "codopant": "Sn", "share": 75}, "added_cations_1e14_per_cm2": {"Sn": 5.44, "Sr": 1.81}, "method": "Learned potentials made this structure. NEP89 quenched the two films, and PET-MAD relaxed them, and then, with every mass set to 25 u, melted the middle of the stack at 5000 K, held it at 3200 K for 4.5 ps, cooled it to 1400 K in 9 ps and then to 100 K, and relaxed it. r²SCAN at 500 eV (PAW, Γ point, dipole correction) then relaxed it for up to 12 steps, towards 0.12 eV/Å. Atoms tagged 0 stayed where the potentials put them, and those tagged 2 moved as one body. The undoped stacks' and crystalline oxides' values were calculated beforehand in the DFT code, with the same PAW files. A threshold shift is the vacuum step of a blank, which is the same stack with a layer of HfO₂, less this stack's.", "check_against_measurements": "This method missed its check: for six elements, differences between mean shifts were 0.32 V off, where 0.25 was allowed and predicting no change gives 0.44. That supports a large change's direction, and not its size. The other quantities are unchecked. No measured shift was compared for Sn. Measured with Sr alone, in other stacks: the most negative of five caps of unknown dose (Kirsch et al., Applied Physics Letters, 2008), whose shifts were 0.25 to 0.6 V in size (Sivasubramani et al., VLSI Symposium 2007).", "limits": "There is no silicon channel, gate metal or fixed charge, and the layer was put at the interface by hand. The potentials have no explicit long-range electrostatics. PET-MAD's energies favour large dipoles more than r²SCAN's do, so it probably exaggerates differences between layers. The slab's free faces can set its gap. The melt's height is fixed by an assumed volume for each oxide, which the added thickness mostly repeats.", "note": "This is one small glass. Its step scatters from glass to glass by 0.6 to 1.2 V, depending on the layer, so only the mean of many is a prediction. A state's shares are as the DFT code divides it among the atoms, and another division would give other shares.", "zero_of_the_shifts": "The blank only adds HfO₂ to HfO₂, which should shift nothing, yet its vacuum step lies 0.26 ± 0.05 V from that of the stack with no layer, for an unknown cause. So the zero of these shifts is unsure by about that much, and those from the blank were mostly more negative than the measured ones.", "threshold_shift_of_all_cells_V": {"mean": -0.288, "standard_error": 0.073, "cells": 123, "mean_from_the_stack_with_no_layer": -0.022}, "r2SCAN": {"vacuum_step_hafnia_less_silica_eV": -0.584, "slab_gap_eV": 1.881, "highest_filled_state_shares": {"O": 0.95, "Si": 0.0, "Hf": 0.05, "Sr": 0.0, "Sn": 0.0}, "lowest_empty_state_shares": {"O": 0.55, "Si": 0.03, "Hf": 0.01, "Sr": 0.0, "Sn": 0.4}, "threshold_shift_V": -0.367, "largest_force_left_eV_per_angstrom": 0.085, "dopants": {"Sn": {"effective_coordination_number": 4.75, "oxygen_bond_angstrom": 2.021, "share_of_its_oxygens_on_Si": 0.48, "share_of_its_oxygens_on_Hf": 0.48}, "Sr": {"effective_coordination_number": 6.19, "oxygen_bond_angstrom": 2.603, "share_of_its_oxygens_on_Si": 0.83, "share_of_its_oxygens_on_Hf": 0.25}}, "Si_O_Si_bridges": 40, "oxygens_on_one_Si": 17, "O_O_bonds": 0}, "structure_from_the_learned_potentials": {"cell_angstrom": [10.5, 10.5, 29.0], "elements": "O O O O Si O O Si O O O Si O O Si O O Si O O O O O O O O O O Si O Si O Si O O Si O Si O O O O Si O Si O O Si O O Si Si Si O O Si O O O O O Si Si O Si Si O Si Si Si O O O O O O O O O O Hf Hf Hf Hf Hf O Hf O O Hf Hf O O O O O O O O Hf O O O Hf Hf O Hf O O Hf Hf O Hf O O Hf O O O O O O Hf O O Hf Hf Hf O O Hf Hf Hf O Hf O O O O O O O O O O Sr Sn O O O Sn O O O O O O O O Sr Sn O O Sn Sn Sn", "tags": "0100001010110000100011001011011001110111011010101010100011111110001101102121212122212111221212222211221212211112222121111221121121112222111112211111111111111111111111", "positions_angstrom": [[1.927, 1.31, 7.584], [9.575, 0.083, 20.176], [3.949, 4.829, 5.812], [0.362, 1.265, 5.463], [1.901, 1.433, 5.951], [4.692, 8.739, 5.328], [7.043, 6.688, 12.191], [2.369, 4.428, 5.942], [0.372, 1.527, 12.505], [0.579, 6.617, 7.386], [2.214, 8.578, 9.876], [1.587, 3.533, 15.833], [9.398, 4.539, 7.163], [5.057, 4.369, 8.013], [8.849, 8.543, 6.008], [2.846, 0.21, 5.436], [3.367, 0.917, 17.188], [0.757, 1.27, 8.7], [10.086, 7.746, 5.287], [2.122, 8.178, 5.807], [9.033, 1.923, 10.747], [9.315, 6.06, 11.394], [7.41, 8.107, 5.375], [7.438, 3.297, 8.389], [5.342, 2.752, 9.932], [5.612, 6.641, 6.622], [4.845, 7.958, 9.573], [5.514, 8.073, 14.244], [5.364, 5.053, 6.582], [0.219, 3.967, 11.76], [3.657, 1.723, 15.834], [6.166, 9.104, 7.446], [8.04, 3.655, 6.912], [4.092, 1.251, 11.639], [0.594, 9.053, 12.065], [8.739, 8.468, 9.172], [9.86, 1.13, 7.895], [9.57, 1.148, 13.464], [2.397, 2.364, 14.897], [0.885, 2.476, 9.791], [2.357, 2.89, 5.389], [8.266, 9.914, 9.854], [7.744, 6.181, 10.821], [6.804, 4.389, 6.101], [0.032, 2.469, 11.185], [1.598, 4.3, 7.398], [2.599, 3.384, 17.117], [5.981, 8.136, 6.139], [6.634, 0.932, 11.283], [1.528, 5.65, 5.188], [5.255, 1.242, 10.478], [9.491, 1.085, 6.308], [6.156, 3.894, 9.158], [8.904, 10.156, 5.856], [3.611, 9.394, 7.634], [0.962, 7.053, 5.869], [0.601, 6.402, 17.645], [0.032, 5.068, 9.447], [7.712, 7.339, 9.707], [0.705, 0.044, 9.754], [6.832, 4.956, 10.224], [8.187, 0.554, 11.022], [4.152, 7.646, 13.523], [8.875, 8.168, 7.582], [4.966, 9.235, 8.525], [0.256, 5.11, 7.901], [1.68, 6.185, 11.264], [0.301, 5.405, 10.991], [3.306, 9.262, 6.035], [0.82, 9.091, 10.478], [5.082, 0.148, 9.332], [8.444, 2.309, 6.088], [2.492, 6.647, 23.75], [4.243, 4.13, 18.895], [2.488, 1.398, 23.753], [5.252, 1.564, 18.882], [5.989, 9.087, 23.809], [3.478, 6.15, 17.33], [4.236, 1.437, 21.799], [8.064, 2.222, 16.539], [9.49, 5.276, 22.279], [4.24, 2.69, 23.383], [0.741, 7.939, 23.381], [9.44, 7.367, 16.734], [7.738, 7.94, 23.38], [8.74, 2.76, 19.388], [9.529, 0.734, 16.684], [9.43, 5.457, 20.031], [7.739, 1.44, 21.798], [0.74, 2.689, 23.382], [1.364, 9.655, 18.362], [2.49, 9.087, 23.812], [8.248, 7.58, 18.615], [0.741, 4.161, 21.993], [0.736, 1.438, 21.797], [2.49, 3.838, 23.81], [9.488, 6.644, 23.751], [7.737, 6.689, 21.796], [1.677, 5.008, 15.258], [3.236, 2.404, 18.842], [5.988, 6.646, 23.751], [9.49, 3.835, 23.804], [8.674, 5.392, 16.948], [2.492, 0.026, 22.284], [4.798, 4.626, 16.984], [5.989, 1.397, 23.753], [5.989, 5.276, 22.28], [6.645, 4.001, 17.858], [3.616, 8.685, 12.39], [8.084, 9.405, 19.459], [4.276, 6.313, 19.492], [7.739, 9.412, 21.993], [5.99, 0.026, 22.283], [9.49, 9.084, 23.804], [5.99, 3.838, 23.808], [7.639, 5.574, 18.876], [4.237, 6.687, 21.794], [0.181, 7.488, 15.184], [5.904, 6.398, 17.82], [5.441, 5.691, 15.32], [7.872, 7.963, 15.646], [4.239, 4.16, 21.993], [4.239, 7.938, 23.381], [2.159, 8.781, 16.846], [10.069, 0.262, 14.757], [7.74, 2.69, 23.381], [7.124, 2.162, 18.404], [6.013, 7.68, 16.169], [4.24, 9.41, 21.994], [2.459, 5.672, 20.143], [0.677, 6.393, 19.659], [4.623, 9.982, 18.74], [9.491, 0.025, 22.281], [0.743, 9.412, 21.994], [2.49, 5.275, 22.281], [7.739, 4.162, 21.992], [6.236, 9.839, 19.997], [6.09, 5.578, 20.181], [3.912, 8.222, 19.286], [5.457, 9.293, 17.108], [8.014, 5.126, 14.193], [9.49, 1.393, 23.754], [0.739, 6.686, 21.796], [4.835, 2.857, 15.795], [0.045, 3.008, 16.019], [1.84, 9.704, 13.993], [10.467, 1.946, 19.857], [2.732, 0.255, 19.563], [10.166, 8.151, 9.81], [2.95, 7.536, 14.571], [6.16, 5.43, 13.481], [4.168, 0.687, 14.6], [0.46, 1.076, 18.022], [1.591, 2.981, 19.728], [5.594, 3.631, 12.865], [8.686, 0.069, 12.527], [8.75, 2.428, 13.937], [4.394, 6.295, 12.572], [0.666, 8.328, 19.57], [9.13, 7.925, 13.276], [1.962, 6.826, 16.156], [7.927, 0.265, 17.997], [9.95, 9.331, 17.309], [3.36, 7.392, 10.859], [8.725, 3.842, 15.493], [4.616, 2.09, 13.318]]}, "structure_after_r2SCAN": {"cell_angstrom": [10.5, 10.5, 29.0], "elements": "O O O O Si O O Si O O O Si O O Si O O Si O O O O O O O O O O Si O Si O Si O O Si O Si O O O O Si O Si O O Si O O Si Si Si O O Si O O O O O Si Si O Si Si O Si Si Si O O O O O O O O O O Hf Hf Hf Hf Hf O Hf O O Hf Hf O O O O O O O O Hf O O O Hf Hf O Hf O O Hf Hf O Hf O O Hf O O O O O O Hf O O Hf Hf Hf O O Hf Hf Hf O Hf O O O O O O O O O O Sr Sn O O O Sn O O O O O O O O Sr Sn O O Sn Sn Sn", "tags": "0100001010110000100011001011011001110111011010101010100011111110001101102121212122212111221212222211221212211112222121111221121121112222111112211111111111111111111111", "positions_angstrom": [[1.927, 1.31, 7.584], [9.592, -0.082, 19.909], [3.949, 4.829, 5.812], [0.362, 1.265, 5.463], [1.901, 1.433, 5.951], [4.692, 8.739, 5.328], [7.067, 6.698, 12.144], [2.369, 4.428, 5.942], [0.34, 1.459, 12.447], [0.579, 6.617, 7.386], [2.12, 8.373, 9.729], [1.632, 3.428, 15.557], [9.398, 4.539, 7.163], [5.057, 4.369, 8.013], [8.849, 8.543, 6.008], [2.846, 0.21, 5.436], [3.49, 0.811, 17.056], [0.757, 1.27, 8.7], [10.086, 7.746, 5.287], [2.122, 8.178, 5.807], [9.015, 1.89, 10.687], [9.295, 6.019, 11.326], [7.41, 8.107, 5.375], [7.438, 3.297, 8.389], [5.321, 2.708, 9.875], [5.612, 6.641, 6.622], [4.82, 7.933, 9.525], [5.548, 8.064, 14.106], [5.364, 5.053, 6.582], [0.162, 3.927, 11.766], [3.586, 1.686, 15.698], [6.166, 9.104, 7.446], [8.04, 3.655, 6.912], [4.132, 1.262, 11.701], [0.72, 9.049, 12.008], [8.67, 8.479, 9.151], [9.86, 1.13, 7.895], [9.533, 1.0, 13.353], [2.256, 2.097, 14.728], [0.882, 2.454, 9.801], [2.357, 2.89, 5.389], [8.15, 9.942, 9.722], [7.73, 6.168, 10.769], [6.804, 4.389, 6.101], [-0.004, 2.442, 11.168], [1.598, 4.3, 7.398], [2.772, 3.133, 16.775], [5.981, 8.136, 6.139], [6.626, 0.942, 11.287], [1.528, 5.65, 5.188], [5.227, 1.229, 10.496], [9.491, 1.085, 6.308], [6.141, 3.869, 9.152], [8.904, 10.156, 5.856], [3.611, 9.394, 7.634], [0.962, 7.053, 5.869], [0.624, 6.156, 17.416], [0.052, 5.019, 9.441], [7.668, 7.314, 9.649], [0.777, 0.0, 9.692], [6.795, 4.94, 10.218], [8.148, 0.532, 10.932], [4.178, 7.672, 13.391], [8.875, 8.168, 7.582], [4.966, 9.235, 8.525], [0.256, 5.11, 7.901], [1.665, 6.126, 11.278], [0.289, 5.358, 10.989], [3.306, 9.262, 6.035], [0.834, 9.05, 10.416], [5.069, 0.119, 9.364], [8.444, 2.309, 6.088], [2.472, 6.503, 23.499], [4.211, 3.998, 18.646], [2.468, 1.254, 23.502], [5.256, 1.407, 18.8], [5.97, 8.943, 23.558], [3.454, 6.024, 17.134], [4.217, 1.293, 21.548], [8.096, 2.055, 16.407], [9.471, 5.132, 22.028], [4.221, 2.547, 23.132], [0.722, 7.795, 23.13], [9.436, 7.151, 16.582], [7.719, 7.796, 23.13], [8.719, 2.635, 19.199], [9.416, 0.448, 16.53], [9.394, 5.274, 19.796], [7.72, 1.296, 21.547], [0.721, 2.545, 23.131], [1.242, 9.479, 18.272], [2.471, 8.944, 23.562], [8.153, 7.391, 18.418], [0.722, 4.017, 21.742], [0.716, 1.295, 21.546], [2.471, 3.695, 23.56], [9.469, 6.5, 23.5], [7.718, 6.546, 21.545], [1.968, 4.878, 15.0], [3.285, 2.258, 18.693], [5.969, 6.502, 23.5], [9.471, 3.691, 23.553], [8.632, 5.221, 16.786], [2.473, -0.118, 22.033], [4.772, 4.525, 16.742], [5.97, 1.254, 23.502], [5.97, 5.132, 22.029], [6.582, 3.801, 17.607], [3.658, 8.714, 12.251], [8.045, 9.202, 19.289], [4.244, 6.168, 19.279], [7.72, 9.269, 21.742], [5.97, -0.118, 22.032], [9.471, 8.94, 23.553], [5.971, 3.694, 23.557], [7.597, 5.388, 18.674], [4.218, 6.544, 21.543], [0.172, 7.256, 15.032], [5.874, 6.217, 17.591], [5.402, 5.638, 15.099], [7.917, 7.825, 15.466], [4.22, 4.017, 21.742], [4.22, 7.794, 23.13], [2.077, 8.66, 16.767], [10.031, 0.073, 14.605], [7.721, 2.547, 23.13], [7.104, 2.003, 18.262], [6.05, 7.564, 15.984], [4.22, 9.267, 21.743], [2.452, 5.493, 19.911], [0.652, 6.147, 19.425], [4.576, 9.817, 18.543], [9.472, -0.118, 22.03], [0.724, 9.268, 21.743], [2.471, 5.132, 22.03], [7.72, 4.019, 21.741], [6.193, 9.637, 19.786], [6.05, 5.403, 19.948], [3.848, 8.074, 19.067], [5.478, 9.139, 16.95], [7.992, 4.96, 14.062], [9.471, 1.25, 23.503], [0.72, 6.543, 21.545], [4.816, 2.811, 15.382], [0.075, 3.102, 15.816], [2.006, 9.919, 13.786], [10.454, 1.805, 19.608], [2.64, 0.104, 19.404], [10.048, 8.203, 9.891], [2.976, 7.605, 14.445], [6.176, 5.362, 13.307], [4.225, 0.594, 14.531], [0.385, 0.916, 17.754], [1.544, 2.867, 19.375], [5.687, 3.585, 12.622], [8.69, -0.059, 12.372], [8.653, 2.239, 13.82], [4.385, 6.314, 12.418], [0.514, 8.07, 19.36], [9.246, 7.911, 13.167], [1.976, 6.732, 15.944], [7.83, 0.09, 17.842], [9.844, 9.11, 17.208], [3.342, 7.35, 10.8], [8.701, 3.684, 15.356], [4.934, 2.004, 13.355]]}, "run_times": ["melt and quench of 2 cells with the learned potential PET-MAD, 64 runs (166 atoms): 2,169 to 5,450 s each on 4 vCPUs (AMD EPYC, Intel Xeon).", "r²SCAN relaxation, 127 runs (166 atoms): 110 to 1,096 s each on 16 vCPUs (AMD EPYC, Intel Xeon).", "HSE06 single point, 4 runs (166 atoms): 696 to 1,161 s each on 16 vCPUs (Intel Xeon)."]}